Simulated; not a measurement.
{"subject": "A step of wet etching: the Ge–Se bond of GeH₂(OH)–SeGeH₃, attacked in water by H₃PO₄, with 3 further water molecules", "context": "The cluster is a free molecule that stands for one site of GeSe, with no lattice to hold it. The etchant is met in hot phosphoric acid. Clusters and etchants are crossed systematically, so this needn't be a workable etch, and one step's rate isn't a film's etch rate.", "cluster_smiles": "[OH][GeH2:1][Se:2][GeH3]", "etchant_smiles": "[OH:3]P(O)(O)=O", "numbered_atoms": "1 is the centre, 2 leaves it, and 3 or an atom like it attacks. Protons on N, O, S and halogens are free to move, so the names are of the starting forms.", "total_charge": 0, "method": {"search": "A learned potential (OrbMol-v2), with a correction for the solvent that we fitted to DFT, searched at random for the complexes, intermediates and saddles, with protons passing directly or by way of the other molecules. It kept only paths on which the named etchant breaks the named bond, though a water may bind the centre too, and which leave the cluster's other bonds whole. So an attack by another of the molecules, on another bond or on a capping group may be faster. Most of that search ran on a quicker network that we taught to copy the potential, which then refined the lowest. All structures are closed shells, so no path by way of radicals, or of the solid's own electrons and holes, was searched.", "structures_and_vibrations": "B3LYP-D4 in PySCF, in a C-PCM continuum of water with SMD's radii (but at least 2 Å for metals), then converged the lowest candidates, followed each saddle downhill to both its ends by relaxations in short steps, and gave the vibrations, by differences of its forces. Its basis is def2-SVP on H to F, and def2-TZVP on heavier atoms without the main groups' f functions, with diffuse functions on N, chalcogens and halogens. Every structure, vibration and energy here is from DFT or beyond. ", "energies": "Final energies are single points by PySCF, in the def2-TZVPD basis with density fitting, in SMD's continuum of water at 25 °C, with SMD18's radii for Br and I and at least 2 Å for each metal. Elements past Kr have def2's scalar-relativistic core potentials, and there is no other relativity, no spin–orbit coupling and no counterpoise correction. The second continuum is C-PCM, with 1.2 times the van der Waals radii (1.32 Å for H, and at least 2.4 Å for metals) and no surface tensions. The values in a vacuum are on the same structures. There most ions with two or more negative charges don't bind their last electrons, which only the basis holds in. CCSD(T) is a composite estimate of its basis limit in a vacuum, with ωB97M-V's solvation energy added: Hartree–Fock in quadruple zeta, MP2's correlation extrapolated from triple and quadruple zeta (both by PySCF), and Psi4's DLPNO-CCSD(T) less its local MP2 in triple zeta, with its normal cut-offs, but for a tight one on pairs and looser ones on triples. The bases are jun-cc-pV(n+d)Z for H, B to F and Al to Cl, cc-pwCVnZ for the d block, and aug-cc-pwCVnZ less its highest diffuse shell for the heavier p block, with core potentials from Cu on. The d block's outer cores and the heavier p block's d shells are correlated, and other cores are frozen. On 14 small reactions of ours, the local approximation was 0.014 eV (0.6% of their mean size) from canonical CCSD(T) on average, and at most 0.04 eV (3%), and bound every complex a little too weakly.", "charges_and_bond_orders": "Charges, Wiberg's bond orders (both in intrinsic atomic orbitals) and frontier levels are ωB97M-V's in SMD. Atoms are numbered by their lines in that point's own structure, and angles are in degrees.", "free_energies": "A free energy adds to each method's energy the zero-point and thermal terms of a rigid rotor and harmonic oscillator, with Grimme's free-rotor entropy for soft modes, at 1 mol/L. Each state is the lowest arrangement that was found for it, with no symmetry number or entropy of conformers, so values are for one bond. Changes of conformer and of hydrogen bonds, the moves of protons away from an intermediate's centre or within the reactants' and products' complexes, and a metal's uptake of water are all taken to be fast.", "barriers_and_rates": "The barrier is the largest rise in free energy along the path, from the separate reactants, their complex, or any intermediate that is reached before that rise's top. B3LYP-D4, with estimated thermal terms, judges which minima off the path are so reached. But where such a minimum seemed deep enough to raise the barrier, and its way in lay within about 30 kJ/mol of that top, ωB97M-V at 25 °C settles it for all methods. Every method's barrier is along the path that is lowest by ωB97M-V, which needn't be its own lowest. Rates are Eyring's, with no tunnelling or recrossing. The continuum is that of pure water at 25 °C at every temperature, which is a rough stand-in for a hot or concentrated bath, and its own entropy is counted in the energy. Bringing molecules together costs a gas's entropy here, so a barrier from the separate reactants probably grows too fast with temperature, by roughly 15 kJ/mol in 100 K, and these rates give no reliable activation energy."}, "known_errors": "These calculations missed their check against measurements, in every method. On 31 measured rates of molecules in water, ωB97M-V's barriers are 13 kJ/mol (17%) off on average, which is over a hundredfold in rate. It orders 49 of 53 clearly different pairs of molecules' rates rightly, but its differences are about as far off as the measured ones are large. Against 19 etch rates of Si, Ge and their compounds, each taken as one site's barrier, it's 27 kJ/mol (30%) off, and orders only 16 of 21 clear pairs rightly, so it doesn't predict selectivities. Its 22 activation energies are 30 kJ/mol (51%) too low on average. No molecule tested an oxidation, fluoride's attack on Si, or any bond of Si or Ge but Si–O, and nothing tested HfO₂, ZrO₂, a low-k film or any III–V compound but AlN. In our own tests, three new searches in place of the one, with an earlier and less thorough way of following them up, moved 102 barriers by 4 kJ/mol (6%) on average, 13 of them by over 10, and by at most 26. Converging and vibrating the structures again in a triple-zeta basis on every atom moved 21 smaller cases' barriers by 1.2 kJ/mol (1.4%) on average, and by at most 4. The forces leave out the grid's response. Adding it, on a finer grid, moved 34 structures' free energies by 0.3 kJ/mol on average (0.4% of a typical barrier), and by at most 3.", "separate_reactants": {"about": "The zero of every level is the cluster alone at 1 mol/L, and the etchant together with its waters at 1 mol/L, each in the continuum.", "cluster": {"centre": "Ge2", "centre's_charge": 0.85, "centre's_neighbours": [{"atoms": "Ge2–Se3", "group": "Se(Ge), which leaves", "length_ang": 2.374, "bond_order": 0.98, "charge": -0.39}, {"atoms": "Ge2–O1", "group": "OH", "length_ang": 1.82, "bond_order": 0.74, "charge": -0.89, "hydrogen_bonds_accepted": 0, "angle_from_the_leaving_atom": 110}, {"atoms": "Ge2–H6", "group": "H", "length_ang": 1.532, "bond_order": 0.93, "charge": -0.09, "angle_from_the_leaving_atom": 112}, {"atoms": "Ge2–H7", "group": "H", "length_ang": 1.536, "bond_order": 0.92, "charge": -0.09, "angle_from_the_leaving_atom": 107}], "highest_filled_eV": -8.962, "lowest_empty_eV": 0.893}, "etchant_with_its_waters": {"molecules": "H₃PO₄ + 3 H₂O", "highest_filled_eV": -11.023, "imaginary_modes_counted_as_real_per_cm": ["14i"]}}, "mechanism": "direct: no adduct of the new group was found to lie on the path", "lowest_path_found": [{"point": "the reactants' complex", "molecules": "H₃PO₄ + Ge₂SeH₆O + 3 H₂O", "free_energy_at_25_C_kJ_per_mol": {"ωB97M-V": 18.5, "PBE0-D3(BJ)": 7.6, "r²SCAN-D4": 9.6, "LC-ωPBE-D3(BJ)": 14.6, "ωB97M-V in C-PCM": 19.8}, "energy_without_thermal_terms_by_ωB97M-V_kJ_per_mol": -48.9, "centre": "Ge2", "centre's_charge": 0.85, "centre's_neighbours": [{"atoms": "Ge2–Se3", "group": "Se(Ge), which leaves", "length_ang": 2.381, "bond_order": 0.96, "charge": -0.35}, {"atoms": "Ge2–O1", "group": "OH", "length_ang": 1.816, "bond_order": 0.74, "charge": -0.85, "hydrogen_bonds_accepted": 1, "angle_from_the_leaving_atom": 110}, {"atoms": "Ge2–H14", "group": "H", "length_ang": 1.535, "bond_order": 0.91, "charge": -0.1, "angle_from_the_leaving_atom": 110}, {"atoms": "Ge2–H15", "group": "H", "length_ang": 1.531, "bond_order": 0.94, "charge": -0.08, "angle_from_the_leaving_atom": 109}]}, {"point": "held point 1", "what": "No lower saddle was found for this part, in which Ge2–O8 forms and Ge2–Se3 breaks. In its place this is the structure relaxed with Ge2–Se3 held apart, from which DFT falls to the bonded side when it's let go.", "force_left_on_that_bond_eV_per_ang": 0.02, "free_energy_at_25_C_kJ_per_mol": {"ωB97M-V": 81.3, "PBE0-D3(BJ)": 77.5, "r²SCAN-D4": 73.4, "LC-ωPBE-D3(BJ)": 80.9, "ωB97M-V in C-PCM": 83.3}, "energy_without_thermal_terms_by_ωB97M-V_kJ_per_mol": 21.7, "centre": "Ge2", "centre's_charge": 1.2, "centre's_neighbours": [{"atoms": "Ge2–Se3", "group": "Se(Ge), which leaves", "length_ang": 3.999, "bond_order": 0.03, "charge": -0.92}, {"atoms": "Ge2–O1", "group": "OH", "length_ang": 1.8, "bond_order": 0.75, "charge": -0.84, "hydrogen_bonds_accepted": 1, "angle_from_the_leaving_atom": 54}, {"atoms": "Ge2–O8", "group": "O(P)", "length_ang": 1.852, "bond_order": 0.62, "charge": -0.93, "hydrogen_bonds_accepted": 0, "angle_from_the_leaving_atom": 153}, {"atoms": "Ge2–H14", "group": "H", "length_ang": 1.522, "bond_order": 0.92, "charge": -0.07, "angle_from_the_leaving_atom": 85}, {"atoms": "Ge2–H15", "group": "H", "length_ang": 1.525, "bond_order": 0.91, "charge": -0.09, "angle_from_the_leaving_atom": 90}]}, {"point": "the products' complex", "molecules": "GeH₅PO₅ + GeSeH₄ + 3 H₂O", "free_energy_at_25_C_kJ_per_mol": {"ωB97M-V": 39.8, "PBE0-D3(BJ)": 43.4, "r²SCAN-D4": 39.8, "LC-ωPBE-D3(BJ)": 37.9, "ωB97M-V in C-PCM": 42.2}, "energy_without_thermal_terms_by_ωB97M-V_kJ_per_mol": -17.0, "centre": "Ge2", "centre's_charge": 1.19, "centre's_neighbours": [{"atoms": "Ge2–Se3", "group": "SeH(Ge), which leaves", "length_ang": 4.36, "bond_order": 0, "charge": -0.24}, {"atoms": "Ge2–O1", "group": "OH", "length_ang": 1.799, "bond_order": 0.77, "charge": -0.84, "hydrogen_bonds_accepted": 1}, {"atoms": "Ge2–O9", "group": "O(P)", "length_ang": 1.834, "bond_order": 0.64, "charge": -0.95, "hydrogen_bonds_accepted": 0}, {"atoms": "Ge2–H14", "group": "H", "length_ang": 1.524, "bond_order": 0.92, "charge": -0.09}, {"atoms": "Ge2–H15", "group": "H", "length_ang": 1.521, "bond_order": 0.94, "charge": -0.07}]}], "barrier": {"at_25_C_kJ_per_mol": {"ωB97M-V": 81.3, "PBE0-D3(BJ)": 77.5, "r²SCAN-D4": 73.4, "LC-ωPBE-D3(BJ)": 80.9, "ωB97M-V in C-PCM": 83.3}, "range_over_the_methods_kJ_per_mol": 9.9, "that_range_as_percent_of_ωB97M-V's_barrier": 12, "by_ωB97M-V_it_runs": "from the separate reactants to held point 1", "its_parts_by_ωB97M-V_kJ_per_mol": {"energy_in_a_vacuum": 9.4, "the_continuum": 12.3, "zero_point_energy": 2.9, "thermal_enthalpy": -2.5, "minus_T_times_entropy": 59.2}, "the_same_rise_by_the_structures'_B3LYP-D4_kJ_per_mol": 85.7}, "rates": [{"celsius": 25, "barrier_by_ωB97M-V_kJ_per_mol": 81.3, "log10_of_the_rate_per_second_with_1_mol_per_L_of_etchant": {"ωB97M-V": -1.4, "PBE0-D3(BJ)": -0.8, "r²SCAN-D4": -0.1, "LC-ωPBE-D3(BJ)": -1.4, "ωB97M-V in C-PCM": -1.8}, "log10_of_the_dilute_rate_constant_from_the_separate_reactants_by_ωB97M-V_L_per_mol_s": -1.4}, {"celsius": 80, "barrier_by_ωB97M-V_kJ_per_mol": 92.9, "log10_of_the_rate_per_second_with_1_mol_per_L_of_etchant": {"ωB97M-V": -0.9, "PBE0-D3(BJ)": -0.3, "r²SCAN-D4": 0.3, "LC-ωPBE-D3(BJ)": -0.8, "ωB97M-V in C-PCM": -1.2}}, {"celsius": 160, "barrier_by_ωB97M-V_kJ_per_mol": 109.9, "log10_of_the_rate_per_second_with_1_mol_per_L_of_etchant": {"ωB97M-V": -0.3, "PBE0-D3(BJ)": 0.2, "r²SCAN-D4": 0.7, "LC-ωPBE-D3(BJ)": -0.3, "ωB97M-V in C-PCM": -0.5}}], "net_reaction": {"about": "That bond's reaction with the neutral reagent, between separate molecules in the continuum with no explicit water, each at 1 mol/L but for water, which is pure. Against eight measured equilibria, ωB97M-V's net reactions are 28 kJ/mol (109%) too favourable for the four in which HF replaces a borate's OH, and 6 (47%) off on average for the rest.", "smiles": "O=P(O)(O)O + [OH][GeH2][Se][GeH3] >> O=P(O)(O)[O][GeH2][OH] + [GeH3][SeH]", "free_energy_at_25_C_kJ_per_mol": {"ωB97M-V": 8.6, "PBE0-D3(BJ)": 17.9, "r²SCAN-D4": 12.1, "LC-ωPBE-D3(BJ)": 10.4, "CCSD(T)": 12.7, "ωB97M-V in C-PCM": 12.7}, "energy_without_thermal_terms_by_ωB97M-V_kJ_per_mol": 9.5}, "other_saddles_or_held_points": {"about": "These are the structures' own B3LYP-D4 energies, with no thermal terms, above the reactants' complex. None is on the paths above.", "list": [{"between": ["an adduct", "an adduct"], "is_a_saddle": true, "energy_kJ_per_mol": 60.1, "changing_bonds_ang": ["Ge–O 3.82", "Ge–O 3.46"]}, {"between": ["the products' complex", "an adduct"], "is_a_saddle": true, "energy_kJ_per_mol": 97.6, "changing_bonds_ang": ["Ge–Se 3.22"]}]}, "starts_in_the_search": 9737, "doubts": ["Some of these results are doubtful; see the notes after them."], "series": ["GeH₂(OH) bound to a chalcogen, in which what changes is the group that leaves", "GeH₂(OH)–SeGeH₃ with each etchant"], "structures_ang": {"the separate cluster": ["O 1.783 1.287 0.735", "Ge 0.086 1.585 0.146", "Se -1.373 -0.110 0.942", "Ge -0.635 -1.873 -0.509", "H 1.839 1.343 1.703", "H 0.239 1.525 -1.377", "H -0.419 2.917 0.719", "H -1.624 -3.022 -0.267", "H 0.798 -2.283 -0.131", "H -0.694 -1.369 -1.960"], "the reactants' complex": ["O 2.499 0.298 0.611", "Ge 2.154 1.984 1.192", "Se -0.082 2.123 1.997", "Ge -1.165 2.701 -0.075", "O -1.185 -0.922 1.321", "P -0.399 -1.756 0.226", "O 0.461 -2.830 0.967", "O -1.482 -2.631 -0.471", "O 0.387 -0.862 -0.677", "O -2.935 -1.372 -2.155", "O 2.409 -1.800 2.283", "O -0.816 0.123 -2.932", "H 1.769 -0.055 0.045", "H 2.338 2.951 0.015", "H 3.109 2.178 2.373", "H -2.298 1.687 -0.283", "H -1.719 4.127 0.079", "H -0.117 2.623 -1.193", "H -0.779 -0.046 1.551", "H 1.256 -2.461 1.507", "H -2.106 -2.134 -1.126", "H -2.264 -0.731 -2.513", "H -3.608 -0.828 -1.719", "H 2.556 -0.980 1.734", "H 3.231 -2.311 2.215", "H -0.315 -0.160 -2.129", "H -0.901 1.085 -2.844"], "held point 1": ["O -0.044 -0.044 1.596", "Ge -1.057 -0.473 0.171", "Se -1.722 -1.613 3.946", "Ge -3.460 -0.088 3.547", "O 1.821 1.753 -2.019", "P 1.073 0.407 -1.971", "O 1.975 -0.723 -1.401", "O -0.200 0.551 -1.113", "O 0.723 0.069 -3.428", "O 2.556 -0.244 1.044", "O -1.159 -1.568 -3.820", "O 3.124 2.273 0.067", "H -0.429 -0.477 2.407", "H -2.442 0.154 0.245", "H -0.880 -1.929 -0.247", "H -2.918 1.265 3.022", "H -4.464 -0.616 2.491", "H -4.269 0.207 4.836", "H 2.357 2.019 -1.152", "H 2.275 -0.608 -0.421", "H 1.628 -0.223 1.410", "H 3.064 -0.877 1.575", "H 3.026 1.437 0.583", "H -1.211 -1.856 -4.746", "H -2.022 -1.161 -3.632", "H -0.055 -0.602 -3.599", "H 2.710 2.965 0.608"], "the products' complex": ["O 1.669 -0.935 1.073", "Ge 1.712 -1.660 -0.572", "Se -1.307 -1.453 2.566", "Ge -2.515 -2.680 0.887", "O -0.321 1.497 -2.604", "P -0.462 0.024 -2.071", "O -1.339 0.047 -0.767", "O -1.072 -0.873 -3.079", "O 1.003 -0.362 -1.657", "O -0.982 1.899 0.993", "O 1.457 2.938 -1.399", "O 1.733 1.777 1.068", "H 0.807 -1.106 1.521", "H 0.814 -2.889 -0.654", "H 3.171 -1.713 -0.996", "H -3.590 -1.721 0.364", "H -3.143 -3.895 1.589", "H -1.558 -3.119 -0.230", "H 0.358 2.084 -2.117", "H -1.169 0.789 -0.087", "H -0.896 -2.669 3.290", "H -0.002 1.957 1.116", "H -1.244 2.756 0.624", "H 1.618 2.552 -0.503", "H 1.152 3.844 -1.237", "H 2.294 2.124 1.777", "H 1.810 0.788 1.102"]}, "notes_on_the_results": {"doubts": ["The highest point of the climb is held point 1, and no saddle, so the barrier is only a rough one."]}, "run_times": ["search by a learned potential (OrbMol-v2) plus a model of solvation (27 atoms): 755 s on 32 vCPUs (AMD EPYC).", "convergence of saddles, with the descents to their ends, by B3LYP-D4 in C-PCM water, in PySCF, 4 runs (27 atoms): 534 to 1,140 s each on 16 vCPUs (AMD EPYC).", "relaxation of the lowest candidates by B3LYP-D4 in C-PCM water, in PySCF, 2 runs (27 atoms): 705 to 831 s each on 16 vCPUs (AMD EPYC).", "vibrations by B3LYP-D4 in C-PCM water, in PySCF, 4 runs (27 atoms): 804 to 1,338 s each on 32 vCPUs (AMD EPYC, Intel Xeon).", "search by a learned potential (OrbMol-v2) plus a model of solvation, 3 runs (6 to 10 atoms): 21 to 190 s each on 4 vCPUs (AMD EPYC).", "relaxation of the lowest candidates by B3LYP-D4 in C-PCM water, in PySCF, 5 runs (6 to 17 atoms): 14 to 276 s each on 4 vCPUs (AMD EPYC, Intel Xeon).", "vibrations by B3LYP-D4 in C-PCM water, in PySCF, 3 runs (6 to 10 atoms): 39 to 227 s each on 4 vCPUs (AMD EPYC).", "search by a learned potential (OrbMol-v2) plus a model of solvation, 2 runs (12 to 17 atoms): 88 to 428 s each on 16 vCPUs (AMD EPYC, Intel Xeon).", "vibrations by B3LYP-D4 in C-PCM water, in PySCF, 2 runs (12 to 17 atoms): 106 to 212 s each on 16 vCPUs (AMD EPYC).", "def2-TZVPD single points in PySCF, in four functionals in SMD water, and in ωB97M-V also in C-PCM and a vacuum, 3 runs (27 atoms): 895 to 1,006 s each on 8 vCPUs (Intel Xeon).", "def2-TZVPD single points in PySCF, in four functionals in SMD water, and in ωB97M-V also in C-PCM and a vacuum, 5 runs (6 to 17 atoms): 38 to 200 s each on 4 vCPUs (AMD EPYC)."]}